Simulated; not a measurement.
{"property": "formation energy and charge levels of a defect in a 2D semiconductor or insulator", "host": "monolayer InSe (GaSe type)", "formula": "InSe", "defect": "an interstitial of C inside the layer", "symbol": "C_i", "series": ["Interstitials in monolayer InSe, with what is put in changing", "Monolayers with C as an interstitial, with the host changing"], "method": "Plane-wave PAW DFT in our DFT code, on a free-standing monolayer that repeats only in its plane, with no symmetry and no vibrations. r²SCAN+rVV10 made 115 rough relaxations in a cell of 36 sites at one k-point, from different sites, remade bonds, random moves and net spins, and from the lowest neutral shapes among 120 relaxations in the learned potential PET-MAD and in another. r²SCAN+rVV10 relaxed the lowest few at each charge in the main cell of 144 sites at Γ, and HSE06, which has no dispersion here, relaxed the lowest few of those, and each charge's shape at the next. r²SCAN+rVV10 also tried HSE06's lowest. rev-vdW-DF2 relaxed only r²SCAN+rVV10's lowest, or failing that HSE06's. Each of these three functionals has its own lattice, which is held. Forces were brought under 0.025 eV/Å. The charges from −2 to +2 were tried. The screened hybrid is a single point on HSE06's structure. It is r²SCAN with a share of exact exchange that follows the sheet's calculated screening, from 14% at short range to 100% at long range. Spin–orbit coupling is only in the values that name it, which are single points with any moment along the normal. Each listed charge's lowest state in the main cell was tested by our DFT code's search for lower electronic states. A charged cell is corrected to a lone defect by our own form of the dielectric-slab correction (after Komsa and others, Phys. Rev. X 4, 031044), with r²SCAN+rVV10's static polarisabilities and the far atoms' potentials.", "lab_check_and_known_error": "This kind missed its lab check for levels, sites and ionisation energies, and passed it for the type of doping. The levels were measured by tunnelling in Mo and W dichalcogenides on substrates, while these sheets are free, and are themselves uncertain by 0.1 to 0.35 eV. With spin–orbit shifts added, HSE06's one-electron levels missed 21 measured depths by 0.30 eV on average (14% of the gap, against a mark of 10%), mostly by being shallower, and ordered 87% of clearly different pairs rightly. Its charge transition levels missed 12 by 0.29 eV (15%), the screened hybrid's by 0.27 (14%), and both ordered only 55% rightly. HSE06 had the measured type of doping in 24 of 26 cases, and the site, shape or spin in 10 of 14, some of them measured on thicker crystals, and two hosts' ionisation energies missed by 3% on average. Before doubtful measurements were set aside those were 25 of 29, 10 of 15 and, for three hosts, 6%. No formation energy was checked against a measurement. In r²SCAN+rVV10, and mostly in Mo and W dichalcogenides, a cell about twice as large moved formation energies and levels by 0.02 eV on average (under 1% of the mean energy or gap), though a shallow carrier's can move by 0.2. In that functional VASP repeated 49 formation energies to 0.02 eV on average (0.7% of their mean size), and 99 levels to under 0.01 eV (0.3% of the gap). In 59 cases from across this kind, a search with three times the starts found an HSE06 state that was over 0.1 eV lower (4% of a typical gap) at 10 of 195 charges, by up to 0.85 eV, though at none in a Mo or W dichalcogenide.", "definitions": "A defect counts as named while its guests stay near their sites and no other atom leaves its own by most of a bond. Other defects of the same atoms, such as swaps, weren't searched in full. Charge transition levels are thermodynamic, between the lowest shapes and spins found at each charge, and include the weakly screened energy of charging a sheet in vacuum. Of the band gaps, only the screened hybrid's and G₀W₀'s have that energy too, so a level just beyond another method's edge (a negative depth) can be inside a free sheet's gap. The screened hybrid's depths can be a few tenths of an eV too large, as its gap is mostly wider than G₀W₀'s and lacks spin–orbit coupling. A substrate or a dielectric would narrow the gap, and make donors and acceptors shallower. A carrier spreads over the cell if its mean weight on the outer half of the atoms is over 60% of that on all. A charge that is only such a carrier isn't counted, and a method that doesn't hold a charge has no value for its levels. A defect that is positive at mid-gap acts as a donor, and one that is negative as an acceptor, while a neutral one may still be a deep trap. There two charges are given where a level lies within 0.1 eV, and a neutral defect's spread carrier counts as given up. The screening length is 2π times the in-plane polarisability. One-electron levels are Kohn–Sham eigenvalues above that method's valence band, aligned by the far atoms with no charge correction. They're among the ten bands on either side of the last filled one, less those that spread over the cell. Without spin or spin–orbit coupling each holds two electrons. HSE06's solid reservoirs have r²SCAN+rVV10's cells, which are scaled to its own minimum unless they hold layers, chains or molecules. In a limit that is rich in one of the host's elements, the monolayer sets the other's, and no further compound is considered. A method in which the monolayer is unstable against its elements has no such limits. Heights count from the bent sheet, and nearest atoms are in Å from the defect's middle, with z along the normal. Moments are Hirshfeld's. A small v is a vacancy.", "notes": ["In HSE06 and r²SCAN+rVV10 neutral C_i is metastable, since the same atoms are lower as another defect, which is described at the end. No barrier between them was calculated, and no other neutral value is of that form.", "C_i(-1) is counted, in r²SCAN+rVV10 and the runs that start from it, with another shape. There: One C lies 0.37 Å from the sheet's middle plane, bridging two atoms, with 4 In at 2.16 (×2), 2.49 and 2.51 Å. Of the host's atoms, these have drawn apart: In–In from 2.78 to 3.60 Å. The sheet bends by 0.2 Å across the cell."], "host_values": {"lattice_constants_Å": {"HSE06": [4.039], "r²SCAN+rVV10": [4.007], "rev-vdW-DF2": [4.049]}, "bonds_in_HSE06_Å": {"In–Se": [2.65], "In–In": [2.8]}, "band_gap_eV": {"HSE06": 2.27, "screened hybrid": 3.18, "r²SCAN+rVV10": 2.07, "rev-vdW-DF2": 1.46, "r²SCAN+rVV10 with spin–orbit coupling": 2.05, "G₀W₀ from r²SCAN, on HSE06's structure": 3.02}, "valence_band_from_the_vacuum_eV": {"HSE06": -6.43, "screened hybrid": -6.95, "r²SCAN+rVV10": -6.27, "rev-vdW-DF2": -6.16, "r²SCAN+rVV10 with spin–orbit coupling": -6.24}, "static_screening_length_in_r²SCAN+rVV10_Å": 40.1, "carriers_trapped_by_the_perfect_sheet": {"about": "In the same cells and methods, the sheet with no defect was searched for a pair of holes or of electrons that traps itself, from joined atoms and broken bonds, and in HSE06 for a single carrier, from a few distortions. A positive depth means that they are lower trapped than in the band, and a negative one that the state is metastable. No barrier to trapping was calculated, and none of this was checked against a measurement.", "states": [{"carriers": "a hole", "structure_in_HSE06": "No bond is made or broken. The largest moment is 0.09 μB, on Se.", "transition": "(+1/0)", "above_the_valence_band_eV": {"HSE06": -0.24, "screened hybrid": 0.2}}, {"carriers": "two holes", "structure_in_HSE06": "One In lies 1.09 Å outwards from a site of In, with 3 Se at 2.52 Å. One In lies 1.09 Å outwards from a site of In, with 3 Se at 2.52 Å. Those two sites are 2.80 Å apart, one above the other.", "transition": "(+2/0)", "above_the_valence_band_eV": {"HSE06": -0.41, "screened hybrid": -0.05, "r²SCAN+rVV10": -0.74}}]}, "formation_energy_eV_per_formula_unit": {"HSE06": -1.29, "r²SCAN+rVV10": -1.2, "rev-vdW-DF2": -0.89}}, "formation_energy_when_neutral_eV": {"caution": "Some of these results are doubtful; see the notes after them.", "from graphite": {"HSE06": 4.78, "r²SCAN+rVV10": 4.7, "rev-vdW-DF2": 4.48}, "notes_on_the_results": {"caution": ["At the charge 0 the same atoms were 0.1 eV lower as another defect, in HSE06, which isn't counted."]}}, "energy_released_as_the_free_neutral_atom_joins_the_sheet_eV": {"HSE06": 2.91, "r²SCAN+rVV10": 3.01, "rev-vdW-DF2": 3.33}, "charge_with_the_Fermi_level_at_mid_gap": {"HSE06": "0", "screened hybrid": "0", "r²SCAN+rVV10": "0", "rev-vdW-DF2": "0"}, "charges_stable_within_the_gap": {"HSE06": [1, 0, -1], "screened hybrid": [1, 0, -1, -2]}, "charge_transition_levels": [{"transition": "(+2/+1)", "from_the_vacuum_eV": {"HSE06": -6.93, "screened hybrid": -7.15, "r²SCAN+rVV10": -7.0, "rev-vdW-DF2": -6.72, "r²SCAN+rVV10 with spin–orbit coupling": -6.99}, "above_the_valence_band_eV": {"HSE06": -0.49, "screened hybrid": -0.21, "r²SCAN+rVV10": -0.73, "rev-vdW-DF2": -0.56, "r²SCAN+rVV10 with spin–orbit coupling": -0.75}, "below_the_conduction_band_eV": {"HSE06": 2.76, "screened hybrid": 3.39, "r²SCAN+rVV10": 2.8, "rev-vdW-DF2": 2.03, "r²SCAN+rVV10 with spin–orbit coupling": 2.8}, "notes_on_the_results": {"caution": ["In HSE06 and the screened hybrid the perfect sheet's own level for trapped holes is deeper than this one or within 0.2 eV of it, so in this step the defect holds them little better, if at all."]}}, {"transition": "(+1/0)", "caution": "Some of these results are doubtful; see the notes after them.", "from_the_vacuum_eV": {"HSE06": -5.61, "screened hybrid": -5.63, "r²SCAN+rVV10": -5.66, "rev-vdW-DF2": -5.84, "r²SCAN+rVV10 with spin–orbit coupling": -5.66}, "above_the_valence_band_eV": {"HSE06": 0.82, "screened hybrid": 1.32, "r²SCAN+rVV10": 0.61, "rev-vdW-DF2": 0.32, "r²SCAN+rVV10 with spin–orbit coupling": 0.58}, "below_the_conduction_band_eV": {"HSE06": 1.45, "screened hybrid": 1.86, "r²SCAN+rVV10": 1.47, "rev-vdW-DF2": 1.14, "r²SCAN+rVV10 with spin–orbit coupling": 1.47}, "notes_on_the_results": {"caution": ["At the charge 0 the same atoms were 0.1 eV lower as another defect, in HSE06, which isn't counted."]}}, {"transition": "(0/-1)", "caution": "Some of these results are doubtful; see the notes after them.", "from_the_vacuum_eV": {"HSE06": -4.61, "screened hybrid": -4.81, "r²SCAN+rVV10": -4.81, "rev-vdW-DF2": -4.68, "r²SCAN+rVV10 with spin–orbit coupling": -4.8}, "above_the_valence_band_eV": {"HSE06": 1.82, "screened hybrid": 2.13, "r²SCAN+rVV10": 1.46, "rev-vdW-DF2": 1.48, "r²SCAN+rVV10 with spin–orbit coupling": 1.44}, "below_the_conduction_band_eV": {"HSE06": 0.44, "screened hybrid": 1.05, "r²SCAN+rVV10": 0.61, "rev-vdW-DF2": -0.02, "r²SCAN+rVV10 with spin–orbit coupling": 0.61}, "notes_on_the_results": {"caution": ["At the charge -1, r²SCAN+rVV10 has another shape or spin than HSE06, and rev-vdW-DF2 starts from that. At the charge 0 the same atoms were 0.1 eV lower as another defect, in HSE06, which isn't counted."]}}, {"transition": "(-1/-2)", "caution": "Some of these results are doubtful; see the notes after them.", "from_the_vacuum_eV": {"HSE06": -3.94, "screened hybrid": -3.92, "r²SCAN+rVV10": -3.93, "rev-vdW-DF2": -4.12, "r²SCAN+rVV10 with spin–orbit coupling": -3.93}, "above_the_valence_band_eV": {"HSE06": 2.5, "screened hybrid": 3.03, "r²SCAN+rVV10": 2.34, "rev-vdW-DF2": 2.04, "r²SCAN+rVV10 with spin–orbit coupling": 2.31}, "below_the_conduction_band_eV": {"HSE06": -0.23, "screened hybrid": 0.15, "r²SCAN+rVV10": -0.27, "rev-vdW-DF2": -0.57, "r²SCAN+rVV10 with spin–orbit coupling": -0.26}, "notes_on_the_results": {"caution": ["At the charge -1, r²SCAN+rVV10 has another shape or spin than HSE06, and rev-vdW-DF2 starts from that."]}}], "agreement_of_the_methods": "HSE06, r²SCAN+rVV10 and rev-vdW-DF2 agree on the sign of the formation energy from the elements, and span 0.30 eV, or 6% of the largest. HSE06, screened hybrid, r²SCAN+rVV10 and rev-vdW-DF2 agree on its charge at mid-gap. From the vacuum, the 4 functionals' (+2/+1) levels span 0.43 eV, or 19% of HSE06's gap. From the vacuum, the 4 functionals' (+1/0) levels span 0.23 eV, or 10% of HSE06's gap. From the vacuum, the 4 functionals' (0/-1) levels span 0.20 eV, or 9% of HSE06's gap. From the vacuum, the 4 functionals' (-1/-2) levels span 0.20 eV, or 9% of HSE06's gap.", "states": [{"charge": 2, "method": "HSE06", "net_spin_μB": 0, "structure": "One In lies 0.89 Å from the sheet's middle plane, bridging two atoms, with 1 C at 2.15 Å, 2 Se at 2.46 and 2.61 Å and 3 In at 3.21 and 3.39 (×2) Å. One C lies 0.38 Å inwards and 0.72 Å sideways from a site of In, with 2 Se at 1.99 Å and 2 In at 2.15 and 2.22 Å. From it, that site's other neighbours are 1 Se at 4.16 Å. Around a taken site of In, Se–Se has closed from 4.04 to 3.15 Å. The sheet bends by 0.4 Å across the cell.", "Bader_charges_e": ["In +1.10", "C -0.95"], "one_electron_levels_in_the_gap_eV": {"HSE06": ["2.09: empty, 55% on Se, 42% on In", "2.13: empty, 63% on In, 35% on Se", "2.22: empty, 49% on Se, 45% on In, 6% on C"], "r²SCAN+rVV10 with spin–orbit coupling": ["1.71 (×2): empty", "1.77 (×2): empty", "1.88 (×2): empty"]}, "charge_correction_eV": 2.71, "nearest_atoms": ["In 0.00 1.07 -1.02", "C 0.00 -1.07 -0.96", "Se 1.58 -1.59 -2.07", "Se -1.58 -1.58 -2.07", "In 0.00 -1.19 1.26", "Se 0.00 2.55 -2.99", "Se 0.00 1.71 1.52", "In 2.24 3.51 -1.74", "In -2.24 3.51 -1.74", "In -1.98 -4.09 -1.15", "In 1.98 -4.09 -1.15", "In 2.23 3.29 1.07", "In -2.24 3.29 1.07", "In 3.95 -0.28 -1.30", "In -3.95 -0.28 -1.29"], "next_states_found": [{"higher_by_eV": {"HSE06": 0.44}, "net_spin_μB": 0, "structure": "One In lies 0.84 Å outwards and 0.84 Å sideways from a site of In, with 1 C at 2.18 Å and 3 Se at 2.51 (×2) and 2.91 Å. From it, that site's other neighbours are 1 In at 3.98 Å. One C lies 0.71 Å inwards and 0.59 Å sideways from a site of In, with 1 Se at 1.81 Å and 2 In at 2.18 and 2.21 Å. The sheet bends by 0.3 Å across the cell."}]}, {"charge": 1, "method": "HSE06", "net_spin_μB": 1, "structure": "One C lies 0.67 Å from the sheet's middle plane, with 1 Se at 1.92 Å and 2 In at 2.12 and 2.16 Å. Of the host's atoms, these have drawn apart: In–In from 2.80 to 3.85 Å. The sheet bends by 0.3 Å across the cell.", "largest_moments_μB": ["C 0.65", "Se 0.09"], "Bader_charges_e": ["C -0.96"], "one_electron_levels_in_the_gap_eV": {"HSE06": ["1.91: down, empty, 50% on C, 25% on In, 25% on Se"], "r²SCAN+rVV10 with spin–orbit coupling": ["1.48: empty"]}, "charge_correction_eV": 0.69, "nearest_atoms": ["C 0.00 0.00 -0.59", "Se -1.29 -0.75 -1.80", "In 1.23 0.71 -2.18", "In 0.33 0.19 1.53", "In -3.63 0.45 -1.07", "In -1.42 -3.37 -1.07", "Se 2.96 -0.92 -3.04", "Se 0.68 3.03 -3.04", "Se -1.57 -0.91 2.94", "Se 0.60 2.62 2.50", "Se 2.57 -0.78 2.50"], "next_states_found": [{"higher_by_eV": {"HSE06": 0.59}, "net_spin_μB": 1, "structure": "One In lies 0.80 Å outwards and 0.73 Å sideways from a site of In, with 1 C at 2.16 Å, 3 Se at 2.51, 2.55 and 2.91 Å and 1 In at 3.38 Å. From it, that site's other neighbours are 1 In at 3.72 Å. One C lies 0.61 Å inwards and 1.01 Å sideways from a site of In, with 1 Se at 2.00 Å and 3 In at 2.16, 2.18 and 2.42 Å. The sheet bends by 0.3 Å across the cell."}, {"higher_by_eV": {"HSE06": 0.94}, "net_spin_μB": 1, "structure": "One In lies 0.87 Å from the sheet's middle plane, with 1 C at 2.21 Å, 3 Se at 2.56, 2.77 and 3.09 Å and 3 In at 3.09, 3.15 and 3.37 Å. One C lies 0.35 Å inwards and 0.76 Å sideways from a site of In, with 2 Se at 1.98 and 2.00 Å and 2 In at 2.21 Å. From it, that site's other neighbours are 1 Se at 4.10 Å. Around a taken site of In, Se–Se has closed from 4.04 to 3.13 Å. The sheet bends by 0.3 Å across the cell."}]}, {"charge": 0, "method": "HSE06", "net_spin_μB": 0, "structure": "One C lies 0.80 Å from the sheet's middle plane, in a hollow, with 1 Se at 2.00 Å and 3 In at 2.15, 2.18 and 2.38 Å. Of the host's atoms, these have drawn apart: In–In from 2.80 to 3.67 Å and In–Se from 2.65 to 3.44 Å. The sheet bends by 0.2 Å across the cell.", "Bader_charges_e": ["C -1.15"], "one_electron_levels_in_the_gap_eV": {"HSE06": ["0.35: filled, 64% on Se, 29% on In, 7% on C"], "r²SCAN+rVV10 with spin–orbit coupling": ["0.42 (×2): filled"]}, "nearest_atoms": ["C 0.00 0.00 -0.78", "Se -1.64 -0.22 -1.90", "In 0.83 1.34 -2.23", "In 0.05 0.67 1.29", "In 1.51 -1.79 -1.21", "In -1.98 -2.77 -1.17", "Se 2.63 -0.24 -3.15", "Se 0.09 -3.57 -2.57", "In 2.25 -2.50 1.38", "In -1.87 -2.63 1.62", "Se 2.21 -0.11 2.59", "In -3.88 1.07 -1.12", "Se -1.89 -0.26 2.81"], "next_states_found": [{"higher_by_eV": {"HSE06": 0.16}, "net_spin_μB": 2, "structure": "One C lies in the sheet's middle plane, in line with a site of In along the normal, with 2 In at 2.11 Å. Of the host's atoms, these have drawn apart: In–In from 2.80 to 4.21 Å."}, {"higher_by_eV": {"HSE06": 0.39}, "net_spin_μB": 0, "structure": "One C lies 0.17 Å from the sheet's middle plane, in a hollow, with 5 In at 2.35 (×4) and 2.59 Å. Of the host's atoms, these have drawn together: In–In from 4.04 to 3.12 Å and In–In from 4.04 to 3.21 Å. Of the host's atoms, these have drawn apart: In–In from 2.80 to 3.25 Å (×2). The sheet bends by 0.2 Å across the cell."}]}, {"charge": -1, "method": "HSE06", "net_spin_μB": 1, "structure": "One C lies 0.23 Å from the sheet's middle plane, in a hollow, with 3 In at 2.13 (×2) and 2.30 Å. Of the host's atoms, these have drawn apart: In–In from 2.80 to 3.76 Å and In–Se from 2.65 to 3.29 Å.", "largest_moments_μB": ["C 0.67", "In 0.05", "Se 0.05"], "Bader_charges_e": ["C -1.19"], "one_electron_levels_in_the_gap_eV": {"HSE06": ["0.21: up, filled, 45% on Se, 28% on In, 27% on C", "0.57: up, filled, 52% on Se, 33% on In, 15% on C", "0.12: down, filled, 63% on Se, 35% on In", "0.64: down, filled, 48% on Se, 35% on In, 18% on C"], "r²SCAN+rVV10 with spin–orbit coupling": ["0.05 (×2): filled", "0.10 (×2): filled", "0.51: filled", "0.54: filled", "0.62: filled", "1.72: empty"]}, "charge_correction_eV": 0.68, "nearest_atoms": ["C 0.00 0.00 0.28", "In 0.69 -0.50 -1.67", "In 0.87 -0.72 2.08", "In -0.80 2.03 1.02", "In -3.00 -0.85 1.43", "Se 0.99 1.79 3.02", "In -3.05 -0.78 -1.39", "In -1.00 2.91 -1.60", "Se -1.24 -2.06 3.03", "Se 1.00 1.77 -3.00", "Se -1.18 -1.98 -2.84", "Se -2.97 1.55 2.50"], "next_states_found": [{"higher_by_eV": {"HSE06": 0.03}, "net_spin_μB": 1, "structure": "One C lies 0.37 Å from the sheet's middle plane, bridging two atoms, with 4 In at 2.15 (×2) and 2.51 (×2) Å. Of the host's atoms, these have drawn apart: In–In from 2.80 to 3.63 Å. The sheet bends by 0.2 Å across the cell."}]}, {"charge": -2, "method": "HSE06", "net_spin_μB": 0, "structure": "One C lies 0.41 Å from the sheet's middle plane, in a hollow, with 4 In at 2.12 (×2) and 2.28 (×2) Å. Of the host's atoms, these have drawn apart: In–In from 2.80 to 3.65 Å and In–Se from 2.65 to 3.20 Å (×2). The sheet bends by 0.2 Å across the cell.", "Bader_charges_e": ["C -1.44"], "one_electron_levels_in_the_gap_eV": {"HSE06": ["0.03: filled, 59% on Se, 27% on In, 14% on C", "0.12 (×2): filled, 63% on Se, 31% on In, 6% on C", "0.15: filled, 64% on Se, 33% on In", "0.69: filled, 49% on Se, 37% on In, 14% on C", "1.05: filled, 37% on Se, 31% on C, 31% on In"], "r²SCAN+rVV10 with spin–orbit coupling": ["0.03 (×4): filled", "0.09 (×2): filled", "0.13 (×2): filled", "0.17 (×2): filled", "0.25 (×2): filled", "0.76 (×2): filled", "1.14 (×2): filled"]}, "charge_correction_eV": 2.72, "nearest_atoms": ["C 0.00 0.00 0.52", "In 0.76 -0.44 -1.40", "In 1.11 -0.64 2.22", "In -0.44 2.15 1.12", "In -2.09 -0.70 1.12", "Se 1.33 1.87 3.19", "Se -0.95 -2.09 3.19", "Se -2.68 1.55 2.47", "In -2.95 -0.79 -1.54", "In -0.78 2.95 -1.54", "Se 1.23 1.74 -2.86", "Se -0.89 -1.94 -2.86"]}], "lowest_neutral_shapes_of_the_search": [{"method": "r²SCAN+rVV10, roughly, in the small cell", "above_the_lowest_eV": 0.0, "net_spin_μB": 0, "structure": "One In lies 0.69 Å outwards and 0.81 Å sideways from a site of In, with 1 C at 2.16 Å, 3 Se at 2.52, 2.57 and 2.83 Å and 1 In at 3.38 Å. From it, that site's other neighbours are 1 In at 3.67 Å. One C lies 0.67 Å inwards and 1.03 Å sideways from a site of In, with 1 Se at 2.04 Å and 3 In at 2.17 (×2) and 2.40 Å. Of the host's atoms, these have drawn apart: In–Se from 2.64 to 3.17 Å. The sheet bends by 0.1 Å across the cell."}, {"method": "r²SCAN+rVV10, roughly, in the small cell", "above_the_lowest_eV": 0.12, "net_spin_μB": 0, "structure": "One C lies 0.19 Å from the sheet's middle plane, in a hollow, with 5 In at 2.35 (×4) and 2.55 Å. Of the host's atoms, these have drawn together: In–In from 4.01 to 3.12 Å and In–In from 4.01 to 3.24 Å. Of the host's atoms, these have drawn apart: In–In from 2.78 to 3.24 Å (×2)."}, {"method": "r²SCAN+rVV10, roughly, in the small cell", "above_the_lowest_eV": 0.12, "net_spin_μB": 0, "structure": "One C lies in the sheet's middle plane, in a hollow, with 4 In at 2.32 Å. Of the host's atoms, these have drawn together: In–In from 4.01 to 3.16 Å and In–In from 4.01 to 3.17 Å."}, {"method": "r²SCAN+rVV10, roughly, in the small cell", "above_the_lowest_eV": 0.13, "net_spin_μB": 0, "structure": "One C lies 0.11 Å from the sheet's middle plane, in a hollow, with 4 In at 2.33 Å. Of the host's atoms, these have drawn together: In–In from 4.01 to 3.14 Å and In–In from 4.01 to 3.20 Å."}], "the_same_neutral_atoms_as_another_defect": {"lower_by_eV": {"HSE06": 0.13, "r²SCAN+rVV10": 0.41}, "method": "HSE06", "net_spin_μB": 0, "structure": "One Se lies 1.13 Å outwards and 0.60 Å sideways from a site of Se, with 1 C at 1.80 Å and 1 In at 2.88 Å. From it, that site's other neighbours are 2 In at 3.52 Å. One C lies 0.43 Å inwards and 0.30 Å sideways from a site of Se, with 1 Se at 1.80 Å and 2 In at 2.24 Å."}, "run_times": ["r²SCAN+rVV10 single point in our DFT code (36 atoms): 12 s on 4 vCPUs (AMD EPYC).", "r²SCAN+rVV10 rough relaxations of the search, up to eight in turn, in our DFT code, 21 runs (37 atoms): 101 to 1,452 s each on 4 vCPUs (AMD EPYC, Intel Xeon).", "relaxations with a learned potential, and not DFT (37 atoms): 15 s on one shared H100.", "relaxations with the learned potential PET-MAD, and not DFT (37 atoms): 94 s on 16 vCPUs (AMD EPYC).", "r²SCAN+rVV10 single point in our DFT code, 7 runs (144 to 145 atoms): 79 to 279 s each on 16 vCPUs (AMD EPYC, Intel Xeon).", "r²SCAN+rVV10 relaxation in our DFT code, 13 runs (145 atoms): 133 to 592 s each on 16 vCPUs (AMD EPYC, Intel Xeon).", "HSE06 single point in our DFT code (144 atoms): 15 s on one H200.", "HSE06 relaxation in our DFT code, 3 runs (145 atoms): 271 to 1,476 s each on 16 vCPUs (AMD EPYC, Intel Xeon).", "HSE06 relaxation in our DFT code (145 atoms): 26 s on one H100.", "HSE06 relaxation in our DFT code, 16 runs (145 atoms): 15 to 36 s each on one H200.", "r²SCAN+rVV10 search for a lower electronic state in our DFT code, in which at least one calculation stopped for want of memory, 2 runs (145 atoms): 216 to 427 s each on 16 vCPUs (AMD EPYC, Intel Xeon).", "r²SCAN+rVV10 search for a lower electronic state in our DFT code (145 atoms): 52 s on one H100.", "HSE06 search for a lower electronic state in our DFT code, 5 runs (145 atoms): 43 to 136 s each on one H200.", "HSE06 search for a lower electronic state in our DFT code, 2 runs (145 atoms): 1,159 to 2,848 s each on 32 vCPUs (AMD EPYC 9755, Intel Xeon).", "r²SCAN+rVV10 search for a lower electronic state in our DFT code, 5 runs (145 atoms): 286 to 1,042 s each on 16 vCPUs (AMD EPYC, Intel Xeon).", "screened hybrid single point in our DFT code (144 atoms): 53 s on one H200.", "screened hybrid single point with a search for a lower electronic state in our DFT code (145 atoms): 77 s on one H100.", "rev-vdW-DF2 single point in our DFT code (144 atoms): 48 s on 16 vCPUs (AMD EPYC).", "rev-vdW-DF2 relaxation with a search for a lower electronic state in our DFT code, 5 runs (145 atoms): 129 to 318 s each on 16 vCPUs (AMD EPYC).", "r²SCAN+rVV10 spin–orbit single point in our DFT code (144 atoms): 18 s on one H200.", "r²SCAN+rVV10 spin–orbit single point with a search for a lower electronic state in our DFT code (145 atoms): 19 s on one H100.", "screened hybrid single point with a search for a lower electronic state in our DFT code, 4 runs (145 atoms): 76 to 180 s each on one H200.", "r²SCAN+rVV10 spin–orbit single point with a search for a lower electronic state in our DFT code, 4 runs (145 atoms): 17 to 48 s each on one H200.", "r²SCAN+rVV10 search for a lower electronic state in our DFT code (145 atoms): 15 s on one H200."]}